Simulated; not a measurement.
{"formula": "Sm2Ti2O5S2", "space_group": "I4/mmm", "property": "relaxed structure and ground state", "method": {"name": "vdW-DF-cx", "program": "VASP 6.6.1", "in_general": "The crystal is relaxed with density functional theory in VASP, a plane-wave PAW code, using vdW-DF-cx, a nonlocal van der Waals functional, with spin. DFT starts from a learned potential's guess (PET-MAD or PET-OMat) where that lies near the starting structure, and from the starting structure too where the guess goes far. A few collinear magnetic orders are tried wherever a moment survives, and the relaxation keeps the starting symmetry unless such an order lowers it. All this is at 0 K, for perfectly ordered crystals, without zero-point energy, spin–orbit coupling or a Hubbard U. VASP gives the energies, forces and stresses, and our own optimiser moves the atoms and the cell, with the stress corrected for the finite cutoff.", "caveats": ["Sm's empty 4f level may really lie below the conduction band, and narrow the gap.", "Holding 4f in the core can leave false steps in formation energy against La and Lu, which keep it in the valence. We haven't measured them in vdW-DF-cx. A frozen 4f shell overstates the lanthanides' contraction. In our r²SCAN tests against measured cells, insulators' volumes were typically 2% too large with Pr or Nd and 1 to 2% too small with Dy to Tm, against 0.5% too large with Y, La or Lu.", "Our PAW files hold the 4f electrons of Sm in the core, as those of a trivalent ion, so its 4f moments and levels are left out unless a method treats that shell by name."]}, "notes": ["Sm is calculated as trivalent, with its 4f electrons held in the core, so their moment and levels are left out."], "values": {"volume_Å3_per_atom": 15.11, "density_g_per_cm3": 5.4, "formation_energy_eV_per_atom": -3.034, "band_gap_eV": 0.78, "least_direct_gap_eV": 0.78, "magnetic_order_without_4f_moments": "none"}, "structure": {"cell": {"a": 3.809, "c": 22.921}, "sites": [["Sm", "4e", 0, 0, 0.3335], ["Ti", "4e", 0, 0, 0.0785], ["O", "2a", 0, 0, 0], ["O", "8g", 0, 0.5, 0.098], ["S", "4e", 0, 0, 0.2047]], "relaxed_in": "vdW-DF-cx", "starting_structure": "a measured one from the Crystallography Open Database", "before_relaxation": {"space_group": "I4/mmm", "cell": {"a": 3.819, "c": 22.964}, "sites": [["Sm", "4e", 0, 0, 0.3338], ["Ti", "4e", 0, 0, 0.0781], ["O", "2a", 0, 0, 0], ["O", "8g", 0, 0.5, 0.0975], ["S", "4e", 0, 0, 0.2037]]}}, "measured": ["Measured at an unlisted temperature: a = 3.819 Å and c = 22.964 Å (C. R. Acad. Sci. Paris, T. 1, Serie II 2, 93, 1999; COD 1009075). The relaxed volume is 0.7% smaller. In the measured cell, the relaxed fractional coordinates put every atom within 0.03 Å of its measured place."], "notes_on_the_results": {"notes": ["Relaxed Sm₂Ti₂O₅S₂: space group I4/mmm, 11 atoms in the primitive cell, 15.11 Å³ per atom, 5.40 g/cm³", "Neighbours: Sm has 4 O at 2.47 Å and 5 S (4 at 2.83 and 1 at 2.95 Å). Ti has 5 O (1 at 1.80 and 4 at 1.96 Å) and 1 S at 2.89 Å [TiO₅S octahedron, uneven bonds, angles 77 to 103°]. O1 has 2 Ti at 1.80 Å (180° apart). O2 has 2 Ti at 1.96 Å (154° apart) and 2 Sm at 2.47 Å. S has 5 Sm (4 at 2.83 and 1 at 2.95 Å) and 1 Ti at 2.89 Å. The shortest Sm–Ti distance is 3.36 Å, Ti–Ti 3.60 Å and Sm–Sm 3.81 Å.", "Formation energy: −3.034 eV per atom, from rhombohedral Sm (space group R-3m), ω-Ti (space group P6/mmm; vdW-DF-cx puts this form 14 meV per atom lower than hcp Ti), O₂ molecules and orthorhombic S₈ (space group Fddd).", "Holding 4f in the core can leave false steps in formation energy against La and Lu, which keep it in the valence. We haven't measured them in vdW-DF-cx. A frozen 4f shell overstates the lanthanides' contraction. In our r²SCAN tests against measured cells, insulators' volumes were typically 2% too large with Pr or Nd and 1 to 2% too small with Dy to Tm, against 0.5% too large with Y, La or Lu. Sm's empty 4f level may really lie below the conduction band, and narrow the gap.", "Magnetism: no moments survive from a start with parallel spins. Sm's 4f moment is left out, since its 4f electrons are held in the core.", "Band gap (vdW-DF-cx): 0.78 eV, direct, at Γ. The valence bands are as high at the zone-boundary point k = (0, 0, 1), to within 0.01 eV. Here k is in the reciprocal axes of the conventional cell."]}, "run_times": {"this_calculation": ["VASP, vdW-DF-cx single point, 3 runs (11 atoms): from 43 s (25 k-points, spin-polarised, light settings) to 75 s (200 k-points) on 16 vCPUs, summing to 3.0 min.", "The learned potential PET-OMat, finite-difference Hessian to precondition DFT's relaxation (11 atoms): 11 s on 4 vCPUs (AMD EPYC).", "VASP, vdW-DF-cx relaxation (11 atoms, 72 k-points, 3 steps): 1.8 min on 16 vCPUs (Intel Xeon).", "VASP, vdW-DF-cx single point with band energies (11 atoms, 128 k-points, bands at 103 k-points): 1.9 min on 16 vCPUs (Intel Xeon).", "Together these used 1.8 vCPU-hours."]}}